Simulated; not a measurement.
{"formula": "BiIrS", "space_group": "P2_13", "property": "point defect", "of": {"defect": "Bi vacancy"}, "method": {"name": "r²SCAN supercell at one k-point, searched from several starting structures in PBEsol, corrected for its size, and set against HSE06's band edges", "program": "VASP 6.6.1, with our DFT code for the band edges and the permittivity, and pydefect 0.10.1 for the correction", "known_error": "This sort of defect wasn't checked systematically, but donors' levels deeper than 0.1 eV were 0.4 eV from measured ones on average, and anion vacancies' 0.6 eV; formation energies were 0.5 eV off for Schottky and Frenkel pairs, nearly all in halides, and a like calculation of neutral oxygen vacancies was 0.8 eV off."}, "notes": ["This method has missed carriers that trap themselves on low-spin Co in its oxides, so it may miss one on Ir here, and a level near a band edge may in truth be deeper.", "The remaining notes are on the crystal's structure and ground state.", "Without spin–orbit coupling, the gap in r²SCAN of a compound of Pb, Bi or Po can be far wider than the real one, as it is in PbTe and Bi₂Te₃.", "With spin–orbit coupling a gap in r²SCAN is usually too narrow, so it needn't be nearer the real one than the gap without."], "caution": "Some of these results are doubtful; see the notes after them.", "structure": {"cell": {"a": 6.185}, "sites": [["Bi", "4a", 0.3711, 0.3711, 0.3711], ["Ir", "4a", 0.0217, 0.0217, 0.0217], ["S", "4a", 0.6175, 0.6175, 0.6175]], "relaxed_in": "r²SCAN", "starting_structure": "a calculated one from the Materials Project"}, "values": {"host_band_gap_eV": 1.4, "stable_charges": null, "transition_levels": [{"charges": "+2/+1", "above_valence_band_eV": null, "below_conduction_band_eV": null}, {"charges": "+1/0", "above_valence_band_eV": null, "below_conduction_band_eV": null}, {"charges": "0/-1", "above_valence_band_eV": null, "below_conduction_band_eV": null}, {"charges": "-1/-2", "above_valence_band_eV": null, "below_conduction_band_eV": null}], "formation_energy_with_fermi_level_at_valence_band_top_eV": {"+3": 3.05, "+2": null, "+1": 3.0, "0": null, "-1": 4.56, "-2": 5.54, "-3": 7.48}, "formation_energy_with_fermi_level_in_mid_gap_eV": null, "growth_for_these_energies": {"favours_the_defect": "most", "chemical_potentials_from_elements_at_0_K_eV": {"Bi": -0.19}, "in_equilibrium_with": ["elemental Ir", "solid BiIr₄S₈ (structure by analogy)"]}, "opposite_growth": {"chemical_potentials_from_elements_at_0_K_eV": {"Bi": 0.0}, "in_equilibrium_with": ["elemental Bi"], "adds_to_formation_energy_eV": 0.19}, "unpaired_electrons": {"+2": 1, "+1": 0, "0": 1, "-1": 2, "-2": 1}}, "ground_state": {"method": "r²SCAN", "program": "our DFT code", "energy_above_hull_meV_per_atom": 0, "magnetic_order": "none"}, "notes_on_the_results": {"notes": ["Charges from +3 to −3 were calculated, in a supercell of 48 atoms whose images lie 10.7 Å apart. There, at one mean-value k-point, away from Γ, VASP relaxed 24 defect structures with PBEsol, and then, with r²SCAN, the best at each charge that the defect held. A relaxation stops, often at its first step in the second functional, once it is predicted to gain under 4 meV more in the first or 8 meV in the second, and that gain is counted. One that runs out of steps may have up to 50 meV left. The size correction (after Kumagai and Oba) uses a static permittivity of 26.", "Aligned by the mean electrostatic potential, HSE06's valence-band top lies 0.31 eV below r²SCAN's, and its conduction-band bottom 0.14 eV above r²SCAN's, whose gap is 0.94 eV with the supercell's settings. These values leave out spin–orbit coupling, which narrows the ground state's gap by 0.18 eV. Unless it is said below, a deep level stays put while those edges move, so its depth changes by that edge's shift.", "It isn't clear whether one of its orbitals shifts with a band edge from r²SCAN to HSE06, which leaves its level (+2/+1) unsettled.", "At a charge of +1, its nearest S (at first 2.64 Å away) moves about 0.2 Å inwards, and its 3 nearest Ir (at first 2.69 Å away) move about 0.15 Å outwards. At a charge of 0, with one unpaired electron and 54% of the atoms' spin on two Ir, its nearest S (at first 2.64 Å away) moves about 0.2 Å inwards, and its 3 nearest Ir (at first 2.69 Å away) move about 0.1 Å outwards. At a charge of +2, with one unpaired electron and 75% of the atoms' spin on one S and three Ir, its nearest S (at first 2.64 Å away) moves about 0.05 Å outwards, and its 3 nearest Ir (at first 2.69 Å away) move about 0.15 Å outwards. At a charge of −1, with two unpaired electrons and 60% of the atoms' spin on two Ir, its nearest S (at first 2.64 Å away) moves about 0.15 Å inwards, and its 3 nearest Ir (at first 2.69 Å away) move about 0.1 Å outwards. At a charge of −2, with one unpaired electron and 69% of the atoms' spin on three Ir, its nearest S (at first 2.64 Å away) moves about 0.15 Å inwards, and its 3 nearest Ir (at first 2.69 Å away) move about 0.05 Å outwards.", "The following capture's numbers are only for information, and aren't settled, since the energy of one of its two charges isn't. At a charge of +1 the defect can capture an electron from the conduction-band bottom, which frees 0.72 eV. The atoms then move, by 1.7 amu^½ Å in mass-weighted distance, and give 0.08 eV to phonons, so the emission peaks at 0.64 eV. Of that relaxation, 0.02 eV is the correction for the cell's size, mostly for the ions' polarisation beyond it. The motion and its forces are only those within the cell. They relax too little within the cell for the phonons' energy to be told from noise, but by a classical estimate the band is 0.15 eV wide at half its height at 300 K. As it came, that energy is 20 meV, for a Huang–Rhys factor of 4.0, which is only for information. The two states' parabolas cross 1.2 eV up, which is the classical barrier to capture without light. Any error in HSE06's gap passes into these energies.", "A separate search, for the crystal's neutral vacancies, which our DFT code relaxed from a learned potential's guesses, found this defect lower, with a formation energy at the valence-band top of 3.12 eV at a charge of 0. So which charges are stable isn't settled, nor is any level or energy that this undercuts.", "These numbers aren't settled, and are only for information. The charges that came out stable are +2, +1, 0, −1 and −2. With the Fermi level at the valence-band top, the formation energy came out at 2.65 eV at a charge of +2 and 3.69 eV at 0. Counted from the valence-band top, the runs put the level (+2/+1) at 0.35 eV, the level (+1/0) at 0.68 eV, the level (0/−1) at 0.87 eV and the level (−1/−2) at 0.99 eV. In mid-gap the formation energy came out at 3.69 eV.", "At a charge of +3 and −3, where it isn't stable, the last carriers may be the band's own, which only so small a cell holds near the defect. The size correction reaches 1.6 eV, so the energy at a charge of −3 is less sure. Each charge's spin was chosen in PBEsol, at a k-point that splits degenerate levels, so a higher one may be the true one."]}, "run_times": {"this_property": ["Our DFT code, r²SCAN single point (12 atoms, 54 k-points): 10 s on 4 vCPUs (AMD EPYC).", "Our DFT code, HSE06 single point with band energies (12 atoms, 54 k-points, bands at 4 k-points): 89 s on 16 vCPUs (AMD EPYC).", "Our DFT code, r²SCAN single point with band energies (12 atoms, 5×5×5 k-mesh, bands at 4 k-points): 10 s on 4 vCPUs (AMD EPYC).", "Our DFT code, r²SCAN DFPT Γ-point phonons, permittivity and Born charges with their ground state (12 atoms, 5×5×5 k-mesh, further k-points of its own for the field's response): 46 s on 16 vCPUs (AMD EPYC).", "pydefect, finite-size charge corrections, 28 runs: 2 to 3 s each on 4 vCPUs, summing to 62 s.", "Its runs, timed or not, include those on the perfect crystal, and any on an element, but not those behind its hull of competing phases."]}}